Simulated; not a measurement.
{"formula": "Mg2ZnSnF8", "space_group": "Cmmm", "property": "Mössbauer parameters", "of": {"nucleus": "119Sn"}, "method": {"name": "r²SCAN", "program": "dft", "known_error": "In our tests its isomer shifts missed 27 measured ones by 0.12 mm/s on average, and its splittings were typically a quarter off, and too large for tin(II)."}, "notes": ["The parameters are for atoms at rest. Velocities are for the γ ray of 23.87 keV. The splitting has the sign of eQVzz, for the excited level's tabulated quadrupole moment Q of −132 mb (Stone, IAEA, INDC(NDS)-0833, 2021).", "The isomer shift is against CaSnO₃ or SnO₂, from the density at the nucleus by a straight line that is fitted to the measured shifts of 27 sites. How well it ranks similar crystals hasn't been tested.", "Spin–orbit coupling is left out, which can move the gradients at and beside Sn. In our tests it moved some heavy elements' by next to nothing, and Bi's in Bi₂Se₃ by over half.", "The remaining notes are on the crystal's structure and ground state.", "The gap of a halide in r²SCAN is typically 25 to 35% too narrow, by our tests."], "values": {"sites": {"Sn": {"isomer_shift_mm_per_s": 4.58, "quadrupole_splitting_mm_per_s": -0.38, "Vzz_1e21_V_per_m2": 4.6, "asymmetry": 0.2, "Vzz_axis": "along a"}}}, "structure": {"cell": {"a": 6.832, "b": 6.98, "c": 6.494}, "sites": [["Mg", "4k", 0, 0, 0.2362], ["Zn", "2b", 0.5, 0, 0], ["Sn", "2c", 0.5, 0, 0.5], ["F", "4i", 0, 0.1946, 0], ["F", "4j", 0, 0.1689, 0.5], ["F", "8o", 0.2877, 0, 0.216]], "relaxed_in": "r²SCAN", "starting_structure": "a calculated one from the Alexandria database"}, "ground_state": {"method": "r²SCAN", "program": "dft", "energy_above_hull_meV_per_atom": 103, "magnetic_order": "none"}, "notes_on_the_results": {"notes": ["By Löwdin's projections, Sn's valence shell holds 1.93 s and 0.95 p electrons, of which the p orbital along the axis of Vzz holds 0.29 electrons, and the two across it 0.33 each on average. These counts move charge from anions to cations, so they compare only between sites with like neighbours, and to about 0.03 electron. In our tests an imbalance of under 0.2 electron followed the gradient poorly. In a few test crystals an s electron was worth about +3.6 mm/s of shift, and a p electron −0.4."]}, "run_times": {"this_property": ["r²SCAN single point with electric field gradients (12 atoms, 256 k-points): 10 s on 4 vCPUs (AMD EPYC).", "r²SCAN single point (12 atoms, 256 k-points): 15 s on 4 vCPUs (AMD EPYC).", "Together these used 1.7 vCPU-minutes."]}}